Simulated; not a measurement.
{"formula": "CeSi", "space_group": "Pnma", "property": "relaxed structure and ground state", "method": {"name": "RPBE", "program": "dft", "in_general": "The crystal is relaxed with density functional theory in a plane-wave PAW code, using RPBE, a GGA functional, with spin. DFT starts from a learned potential's guess (PET-MAD or PET-OMat) where that lies near the starting structure, and from the starting structure too where the guess goes far. A few collinear magnetic orders are tried wherever a moment survives, and the relaxation keeps the starting symmetry unless such an order lowers it. All this is at 0 K, for perfectly ordered crystals, without zero-point energy, spin–orbit coupling, a Hubbard U or long-range dispersion forces."}, "notes": ["Ce's 4f electrons are in the valence. Functionals often place such levels poorly, and we haven't tested RPBE on them."], "structure": {"cell": {"a": 8.238, "b": 3.929, "c": 5.926}, "sites": [["Ce", "4c", 0.18, 0.25, 0.1153], ["Si", "4c", 0.034, 0.25, 0.6203]], "relaxed_in": "RPBE", "starting_structure": "a measured one from the Crystallography Open Database", "before_relaxation": {"space_group": "Pnma", "cell": {"a": 8.3, "b": 3.955, "c": 5.952}, "sites": [["Ce", "4c", 0.1794, 0.25, 0.113], ["Si", "4c", 0.0336, 0.25, 0.6205]]}}, "values": {"volume_Å3_per_atom": 23.97, "density_g_per_cm3": 5.83, "formation_energy_eV_per_atom": -0.669, "band_gap_eV": 0.0, "magnetic_order": "ferromagnetic", "net_spin_moment_μB_per_formula_unit": 0.99, "largest_atomic_spin_moment_μB": 0.76}, "measured": ["Measured at an unlisted temperature: a = 8.300 Å, b = 3.955 Å and c = 5.952 Å (Schobinger-Papamantellos and Buschow, Journal of Magnetism and Magnetic Materials 130, 242, 1994; COD 1528027). The relaxed volume is 1.8% smaller. In the measured cell, the relaxed fractional coordinates put every atom within 0.02 Å of its measured place."], "notes_on_the_results": {"notes": ["Relaxed CeSi: space group Pnma, 8 atoms in the primitive cell, 23.97 Å³ per atom, 5.83 g/cm³", "Neighbours: Ce has 7 Si (4 at 3.07, 1 at 3.17 and 2 at 3.23 Å) and 8 Ce (4 at 3.74, 2 at 3.81 and 2 at 3.93 Å). Si has 2 Si at 2.49 Å (104° apart) and 7 Ce (4 at 3.07, 1 at 3.17 and 2 at 3.23 Å).", "Formation energy: −0.669 eV per atom, from fcc Ce (space group Fm-3m) and Si (space group Fd-3m).", "Magnetism: ferromagnetic, with a net moment of 0.99 μB per formula unit (μ₀M = 0.241 T). The moments within atomic spheres, whose radii are about 0.4 of each atom's shortest bond and so grow with it, are Ce 0.76 μB.", "This is the lowest state found from 13 collinear starts. On the structure relaxed from parallel spins, rougher runs with fewer k-points give the states these energies in meV per Ce, by the share of Ce–Ce pairs that are opposed: parallel, 0; half at 3.74 Å and none at 3.81 Å, +5.2; all at 3.74 Å and none at 3.81 Å, +11.5; half at 3.74 Å and all at 3.81 Å, +13.9. With each relaxed and with the full k-points, the best other state lies 5.1 meV per Ce higher. The list leaves out further states, from +14.3 up.", "Band gap (RPBE): none, so it is a metal. The density of states at the Fermi level, averaged over about 0.1 eV, is 2.97 per eV per atom. Its spin polarisation is 59%, in favour of the majority spin."]}, "run_times": {"this_calculation": ["RPBE single point, 12 runs (8 atoms): from 4 s (168 k-points, light settings) to 2.9 min (432 k-points, spin-polarised) on 4 vCPUs, summing to 9.2 min.", "RPBE single point, 9 runs (16 atoms, spin-polarised): from 10 s (96 k-points, light settings) to 2.7 min (216 k-points) on 16 vCPUs, summing to 5.5 min.", "RPBE relaxation, 2 runs (spin-polarised): 51 s (8 atoms, 210 k-points, 6 steps) and 3.9 min (16 atoms, 216 k-points, 4 steps) on 16 vCPUs (AMD EPYC).", "RPBE single point with band energies (8 atoms, 432 k-points, bands at 212 k-points, spin-polarised): 46 s on 16 vCPUs (Intel Xeon).", "Together these used 3.6 vCPU-hours."]}}